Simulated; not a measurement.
{"formula": "GaAlAs2", "space_group": "R3m", "property": "point defect", "of": {"defect": "interstitial Al"}, "method": {"name": "r²SCAN supercell at one k-point, searched from several starting structures in PBEsol, corrected for its size, and set against HSE06's band edges", "program": "VASP 6.6.1, with our DFT code for the band edges and the permittivity, and pydefect 0.10.1 for the correction", "known_error": "This sort of defect wasn't checked systematically, but donors' levels deeper than 0.1 eV were 0.4 eV from measured ones on average, and anion vacancies' 0.6 eV; formation energies were 0.5 eV off for Schottky and Frenkel pairs, nearly all in halides, and a like calculation of neutral oxygen vacancies was 0.8 eV off."}, "notes": ["Charges from +3 to −1 were calculated, in a supercell of 48 atoms whose images lie 10.6 Å apart. There, at one mean-value k-point, away from Γ, VASP relaxed 28 defect structures with PBEsol, and then, with r²SCAN, the best at each charge that the defect held. A relaxation stops, often at its first step in the second functional, once it is predicted to gain under 4 meV more in the first or 8 meV in the second, and that gain is counted. One that runs out of steps may have up to 50 meV left. The size correction (after Kumagai and Oba) uses a static permittivity of 11.7 to 11.8 by axis.", "The remaining notes are on the crystal's structure and ground state.", "The gap in r²SCAN is typically 20 to 30% too narrow, by our tests."], "caution": "Some of these results are doubtful; see the notes after them.", "structure": {"cell": {"a": 4.012, "c": 19.652}, "sites": [["Ga", "3a", 0, 0, 0], ["Al", "3a", 0, 0, 0.4995], ["As", "3a", 0, 0, 0.125], ["As", "3a", 0, 0, 0.6247]], "relaxed_in": "r²SCAN", "starting_structure": "a calculated one from the Materials Project"}, "values": {"host_band_gap_eV": 1.72, "stable_charges": [3, 1, 0], "transition_levels": [{"charges": "+3/+1", "above_valence_band_eV": 0.31, "below_conduction_band_eV": 1.41}, {"charges": "+1/0", "above_valence_band_eV": 1.7, "below_conduction_band_eV": 0.01, "kind": "shallow donor"}], "formation_energy_with_fermi_level_at_valence_band_top_eV": {"+3": 1.06, "+2": 1.77, "+1": 1.68, "0": 3.38, "-1": 5.33}, "formation_energy_with_fermi_level_in_mid_gap_eV": 2.53, "growth_for_these_energies": {"favours_the_defect": "most", "chemical_potentials_from_elements_at_0_K_eV": {"Al": -0.34}, "in_equilibrium_with": ["elemental Ga", "solid AlAs from the Materials Project"]}, "opposite_growth": {"chemical_potentials_from_elements_at_0_K_eV": {"Al": -1.25}, "in_equilibrium_with": ["elemental As", "solid GaAs from the Materials Project"], "adds_to_formation_energy_eV": 0.91}, "capture_of_a_carrier": {"charge_before": 3, "captures": "electron", "zero_phonon_line_eV": 1.0, "relaxation_energy_eV": 0.08, "mean_phonon_energy_meV": null, "huang_rhys_factor": null, "classical_barrier_to_nonradiative_capture_eV": null, "emission_peak_if_radiative_eV": 0.92, "emission_width_at_300_K_eV": 0.15}}, "ground_state": {"method": "r²SCAN", "program": "our DFT code", "energy_above_hull_meV_per_atom": 3, "magnetic_order": "none"}, "notes_on_the_results": {"notes": ["Aligned by the mean electrostatic potential, HSE06's valence-band top lies 0.20 eV below r²SCAN's, and its conduction-band bottom 0.19 eV above r²SCAN's, whose gap is 1.32 eV with the supercell's settings. Unless it is said below, a deep level stays put while those edges move, so its depth changes by that edge's shift.", "The level (+3/+1) takes more than one electron at once (negative U), and there the charge +2 lies 0.41 eV higher. The level (+1/0) is shallow: no deeper state of its electron was found by a search that began in PBEsol, and a hydrogen-like model with a calculated band mass of 0.11 free-electron masses binds it by roughly 0.011 eV. No negative state was found to be stable in the gap (though the crossing (+1/−1) lies only 0.11 eV inside the conduction band).", "At a charge of +3, it has 4 As at 2.47 Å, 3 Ga at 2.96 Å and 3 Al at 2.98 Å. At a charge of +1, it has 4 As at 2.40 to 2.55 Å and 1 Ga at 2.61 Å, and one Ga atom has moved 2.4 Å away from it.", "At a charge of −1 it or the atoms near it can rearrange, but the best such structure that was found misses being stable by 0.23 eV where it comes nearest: it has 3 As at 2.45 to 2.55 Å, 1 Al at 2.76 Å and 3 Ga at 2.81 to 2.98 Å, and one Ga atom has moved 1.7 Å away from it.", "These energies put the crystal 3 meV per atom above its competing phases of other formulas, which is within the functional's error, so it is taken as level with them, which narrows the chemical potentials' range or fixes them. From its element at 0 K, whatever else that would form, it costs 0.35 eV less.", "At a charge of +3 the defect can capture an electron from the conduction-band bottom, which frees 1.00 eV. The atoms then move, and give 0.08 eV to phonons, so the emission peaks at 0.92 eV. They relax too little within the cell for the phonons' energy to be told from noise, but by a classical estimate the band is 0.15 eV wide at half its height at 300 K. As it came, that energy is 27 meV, for a Huang–Rhys factor of 3.1, which is only for information. The two states' parabolas cross 2.5 eV up, which is the classical barrier to capture without light. Any error in HSE06's gap passes into these energies. This capture is at the level (+3/+2), 0.71 eV above the valence-band top and 1.00 eV below the conduction-band bottom. That isn't among the levels above, since the state at a charge of +2 misses being stable by 0.41 eV where it comes nearest. In that state, with one unpaired electron and 49% of the atoms' spin on one Al and two Ga, it has 4 As at 2.51 to 2.54 Å, 3 Al at 2.92 to 2.96 Å and 3 Ga at 2.93 to 2.96 Å. With so little relaxation the barrier can't be told from noise either. In our tests in GaN, this method's emission peaks were 0.15 to 0.9 eV too low.", "At charges of +3, +1 and −1, ten of the structures began with this Al exchanged with a nearby Ga. Low-lying results were relaxed at neighbouring charges too. The promising ones were relaxed with r²SCAN too, and were to count only where they lay over 0.05 eV below the best other structure. In VASP's runs with r²SCAN, those led to a lower structure than the rest of the search did, by 0.85 eV at +1 and 0.78 eV at −1. At +1 this Al has taken the place of one Ga, and lies 0.18 Å from that site. So the defect is there really Al on Ga's site, with an interstitial Ga 2.61 Å away. At +1 that Ga has 4 Al at 2.61 Å and 6 As at 2.80 to 2.92 Å. At −1 this Al shares a site with one Ga, 2.81 Å away. No barrier between the forms was calculated, so a higher one may persist, with other levels. With a shallow or a trapped carrier, the defect keeps the form that it has at the charge which binds that carrier. Not every stable charge has that form, and a level between two forms holds only in equilibrium, since the atoms have to change places. At +2 a structure with this Al on Ga's site and one with it as an ordinary interstitial are about equally low, so which of them the defect takes is uncertain. Once this Al has the site of one Ga, and that atom lies about 4.4 Å away or more, the two are taken as separate defects, and aren't counted here. Those may together cost less.", "The size correction reaches 1.7 eV, so the energy at a charge of +3 is less sure. Each charge's spin was chosen in PBEsol, at a k-point that splits degenerate levels, so a higher one may be the true one. Only its likeliest places were calculated, so a lower one may have been missed. Only the nearest neighbours are listed, so longer bonds may be left out."]}, "run_times": {"this_property": ["Our DFT code, r²SCAN single point (4 atoms, 108 k-points): 4 s on 4 vCPUs (AMD EPYC).", "Our DFT code, HSE06 single point with band energies (4 atoms, 196 k-points, bands at 1 k-point): 27 s on 16 vCPUs (AMD EPYC).", "Our DFT code, r²SCAN single point with band energies (4 atoms, 196 k-points, bands at 4 k-points): 8 s on 4 vCPUs (AMD EPYC).", "Our DFT code, r²SCAN DFPT Γ-point phonons, permittivity and Born charges with their ground state (4 atoms, 256 k-points, 864-point k-mesh for the density and further k-points of its own for the field's response): 47 s on 4 vCPUs (AMD EPYC 9R45).", "pydefect, finite-size charge corrections, 33 runs: 2 to 4 s each on 4 vCPUs, summing to 84 s.", "Its runs, timed or not, include those on the perfect crystal, and any on an element, but not those behind its hull of competing phases."]}}